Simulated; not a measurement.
{"formula": "WFe5Ir6", "space_group": "Immm", "property": "orbital make-up of the electronic states", "method": {"name": "r²SCAN, with Löwdin's projections of the states", "program": "our DFT code", "known_error": "In our tests on 61 crystals, our DFT code and VASP agreed within 0.05 eV on a centre and 1 point on a share nine times in ten, but another choice of orbitals often changes a share by 10 to 60% of itself, and typically moves a centre by 0.1 eV, or by 0.3 for an early metal's d and 0.7 for a metal's p."}, "notes": ["Our DFT code projects the states on free atoms' orbitals, made orthogonal by Löwdin's method, and our own script averages over energy, so counts and shares are approximate.", "A shell's centre is the mean energy of the middle 80% of its filled states, over all its element's atoms, and its marks are the means around their 10% and 90% points. Its count includes its share of the bonds, so a formally empty shell has one too.", "Energies are from the Fermi level, and states are counted down to −12 eV, or −17 for W 5d. A shell may have gaps between its marks, so its centre is a mean and needn't be a level. Weight in a distant band can pull a mark far out, and the centre too.", "Densities of states are of both spins, and are converged to about 5%, except beside narrow peaks and in dips. Those at the Fermi level are averaged over about 0.1 eV, so beside a steep edge they take in its tail.", "The rest of the states lies in shells that aren't named, such as most elements' outer s, or in no orbital, as between the atoms. Most metals' empty p shells aren't projected on, so their neighbours' counts and shares take in part of that weight.", "These states are calculated without spin–orbit coupling, which would split Ir 5d and W 5d.", "The remaining notes are on the crystal's structure and ground state.", "r²SCAN puts the magnetic metals Cr, Fe and Co too low in energy beside many of their compounds, so one that has been made can seem unstable, most of all where that element is among its competing phases.", "r²SCAN can give a metal moments that are too large, or that the real one lacks, and can choose the wrong order."], "caution": "The crystal's structure or ground state is in some doubt; see the notes after the results.", "structure": {"cell": {"a": 3.94, "b": 7.024, "c": 11.782}, "sites": [["W", "2a", 0, 0, 0], ["Fe", "2d", 0.5, 0, 0.5], ["Fe", "4i", 0, 0, 0.3264], ["Fe", "4j", 0.5, 0, 0.1581], ["Ir", "4h", 0, 0.2394, 0.5], ["Ir", "8l", 0, 0.255, 0.1675]], "relaxed_in": "r²SCAN", "starting_structure": "a calculated one from the Alexandria database"}, "values": {"filled_shells": {"W 5d": {"electrons_per_atom": 4.9, "centre_eV": -3.77, "lower_mark_eV": -6.4, "upper_mark_eV": -0.8}, "Fe 3d": {"electrons_per_atom": 6.5, "centre_eV": -3.57, "lower_mark_eV": -5.8, "upper_mark_eV": -1.1}, "Ir 5d": {"electrons_per_atom": 8.0, "centre_eV": -3.45, "lower_mark_eV": -6.0, "upper_mark_eV": -1.0}}, "states_at_the_fermi_level_per_eV_per_atom": 0.61, "mean_states_per_eV_per_atom_in_ranges_from_the_fermi_level": {"−1.5 to 0 eV": 0.9, "−0.3 to 0 eV": 0.6, "0 to 0.3 eV": 0.57, "0 to 1.5 eV": 0.95}, "shares_at_the_fermi_level_percent": {"Fe 3d": 40, "Ir 5d": 38, "W 5d": 9, "the rest": 12}, "states_at_the_fermi_level_per_eV_per_atom_of_its_element": {"W 5d": 0.69, "Fe 3d": 0.59, "Ir 5d": 0.47}}, "ground_state": {"method": "r²SCAN", "program": "our DFT code", "energy_above_hull_meV_per_atom": 61, "magnetic_order": "antiferromagnetic"}, "notes_on_the_results": {"notes": ["Within 1.5 eV of the Fermi level the density of states, per eV and atom and averaged over about 0.1 eV, is highest (1.48) at +1.30 eV. Within 1.5 eV of the Fermi level it is lowest (0.52) at +0.30 eV.", "The remaining notes are on the crystal's structure and ground state.", "In its magnetic order, a distortion strains the crystal by up to 0.2% and shifts atoms by up to 0.03 Å, which is averaged out in the structure that is given."]}, "run_times": {"this_property": ["Our DFT code, r²SCAN single point with density of states (24 atoms, 180 k-points, 1,089-point k-mesh for the density of states, spin-polarised): 6.6 min on 16 vCPUs (Intel Xeon)."]}}